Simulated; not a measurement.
{"material": "amorphous Ga₂Mg₂O₅ on GaN", "family": "amorphous insulators on GaN and silicon carbide", "design": {"channel": "GaN", "host": "Mg", "guest": "Ga", "share": 0.5, "nitrogen": 0}, "what": "one periodic stack of amorphous Ga₂Mg₂O₅ and GaN(0001), with two interfaces", "formula": "Ga150Mg30H18N120O84", "method": "Quenched from the melt with the learned potential PET-MAD, and partly relaxed in r²SCAN with the channel's inner planes held. The barriers use this stack's line-up, HSE06 edges for the channel, and dielectric-dependent PBE0 edges for the vibrating glass. The channel is two mirrored halves, whose backs are capped with hydrogen and face each other across a gap.", "check_against_measurements": {"summary": "Barriers for holes were compared with 18 photoemission values from three groups, mostly of simple oxides on GaN. A change of insulator within one group's values was 0.63 eV off, against 1.03 eV for predicting no change, but among the metal oxides alone it was hardly better than predicting no change. Barriers for electrons failed the same check (1.6 eV off, no better than no change), and oxynitrides, the interface's own dipole and the other properties are unchecked.", "properties": {"barrier for holes": {"bar": "missed, with an error in a change of 0.63 eV, where 0.5 was allowed and predicting no change gives 1.03", "least_change_taken_as_resolved": "0.65 eV"}}, "failed": {"barrier for electrons": "an error in a change of 1.63 eV, against a bar of 0.50 and 1.60 for predicting no change"}}, "caveats": ["The hybrid's gaps of these glasses can miss those of real films by about 2 eV either way. Silica's is 9.9 eV against a measured 8.9 (Afanas'ev and Stesmans, 2000), and MgO's barriers on GaN are 2.3 eV for holes and 0.1 for electrons, against a measured 1.2 and 2.8 (Supardan and colleagues, 2019)."], "caution": "Some of these results are doubtful; see the notes after them.", "against_photoemission": "This very pair wasn't compared. In the check's Ga₂O₃ on GaN, the insulator's conduction edge over the channel's valence edge is 0.38 eV below one group's measured value, and the barrier for holes is within 0.1 eV of one group's measured value. In the check's MgO on GaN, the insulator's conduction edge over the channel's valence edge is 2.91 eV below one group's measured value, and the barrier for holes is 1.12 eV above one group's measured value. This design may miss by another amount.", "quench_ps": 14.1, "barriers_ev": {"electrons": 0.456, "holes": 1.544}, "r2scan_gap_at_one_k_point_ev": 2.143, "largest_force_left_ev_angstrom": 0.109, "structure_from_learned_potential": {"lattice_angstrom": [[9.567, 5.524, 0.0], [-9.567, 5.524, 0.0], [0.0, 0.0, 47.901]], "sites_fractional": [["Ga", 0.9966, 0.4958, 0.5856], ["Ga", 0.1645, 0.8313, 0.5859], ["Ga", 0.0012, 0.9981, 0.5869], ["Ga", 0.1692, 0.336, 0.5854], ["Ga", 0.3361, 0.6642, 0.5856], ["Ga", 0.3304, 0.1632, 0.5855], ["Ga", 0.5021, 0.4973, 0.5823], ["Ga", 0.6644, 0.8279, 0.5854], ["Ga", 0.4997, 0.9975, 0.5851], ["Ga", 0.666, 0.3304, 0.585], ["Ga", 0.8338, 0.6635, 0.5852], ["Ga", 0.833, 0.1627, 0.5864], ["N", 0.1675, 0.6643, 0.5732], ["N", 0.3317, 0.9973, 0.5724], ["N", 0.1652, 0.1658, 0.5728], ["N", 0.3353, 0.5, 0.5713], ["N", 0.4998, 0.8308, 0.572], ["N", 0.4979, 0.3272, 0.5716], ["N", 0.6691, 0.6653, 0.5714], ["N", 0.8332, 0.9955, 0.573], ["N", 0.6672, 0.1641, 0.5722], ["N", 0.8318, 0.4972, 0.5718], ["N", 0.9992, 0.8318, 0.5724], ["N", 0.9993, 0.3303, 0.5724], ["Ga", 0.1669, 0.6664, 0.532], ["Ga", 0.3331, 0.9996, 0.5316], ["Ga", 0.1662, 0.1664, 0.5318], ["Ga", 0.333, 0.5001, 0.5309], ["Ga", 0.5, 0.8329, 0.5314], ["Ga", 0.4997, 0.3318, 0.5311], ["Ga", 0.6677, 0.6673, 0.531], ["Ga", 0.8337, 0.9996, 0.5321], ["Ga", 0.6671, 0.1663, 0.5316], ["Ga", 0.8332, 0.4997, 0.5313], ["Ga", 1.0, 0.8335, 0.5317], ["Ga", 0.9997, 0.3328, 0.5318], ["N", 0.0, 0.5, 0.5182], ["N", 0.1667, 0.8333, 0.5182], ["N", 0.0, 0.0, 0.5182], ["N", 0.1667, 0.3333, 0.5182], ["N", 0.3333, 0.6667, 0.5182], ["N", 0.3333, 0.1667, 0.5182], ["N", 0.5, 0.5, 0.5182], ["N", 0.6667, 0.8333, 0.5182], ["N", 0.5, 0.0, 0.5182], ["N", 0.6667, 0.3333, 0.5182], ["N", 0.8333, 0.6667, 0.5182], ["N", 0.8333, 0.1667, 0.5182], ["Ga", 0.0, 0.5, 0.4773], ["Ga", 0.1667, 0.8333, 0.4773], ["Ga", 0.0, 0.0, 0.4773], ["Ga", 0.1667, 0.3333, 0.4773], ["Ga", 0.3333, 0.6667, 0.4773], ["Ga", 0.3333, 0.1667, 0.4773], ["Ga", 0.5, 0.5, 0.4773], ["Ga", 0.6667, 0.8333, 0.4773], ["Ga", 0.5, 0.0, 0.4773], ["Ga", 0.6667, 0.3333, 0.4773], ["Ga", 0.8333, 0.6667, 0.4773], ["Ga", 0.8333, 0.1667, 0.4773], ["N", 0.1667, 0.6667, 0.4639], ["N", 0.3333, 1.0, 0.4639], ["N", 0.1667, 0.1667, 0.4639], ["N", 0.3333, 0.5, 0.4639], ["N", 0.5, 0.8333, 0.4639], ["N", 0.5, 0.3333, 0.4639], ["N", 0.6667, 0.6667, 0.4639], ["N", 0.8333, 1.0, 0.4639], ["N", 0.6667, 0.1667, 0.4639], ["N", 0.8333, 0.5, 0.4639], ["N", 0.0, 0.8333, 0.4639], ["N", 1.0, 0.3333, 0.4639], ["Ga", 0.1667, 0.6667, 0.4231], ["Ga", 0.3333, 1.0, 0.4231], ["Ga", 0.1667, 0.1667, 0.4231], ["Ga", 0.3333, 0.5, 0.4231], ["Ga", 0.5, 0.8333, 0.4231], ["Ga", 0.5, 0.3333, 0.4231], ["Ga", 0.6667, 0.6667, 0.4231], ["Ga", 0.8333, 1.0, 0.4231], ["Ga", 0.6667, 0.1667, 0.4231], ["Ga", 0.8333, 0.5, 0.4231], ["Ga", 0.0, 0.8333, 0.4231], ["Ga", 1.0, 0.3333, 0.4231], ["N", 0.0, 0.5, 0.4097], ["N", 0.1667, 0.8333, 0.4097], ["N", 0.0, 0.0, 0.4097], ["N", 0.1667, 0.3333, 0.4097], ["N", 0.3333, 0.6667, 0.4097], ["N", 0.3333, 0.1667, 0.4097], ["N", 0.5, 0.5, 0.4097], ["N", 0.6667, 0.8333, 0.4097], ["N", 0.5, 0.0, 0.4097], ["N", 0.6667, 0.3333, 0.4097], ["N", 0.8333, 0.6667, 0.4097], ["N", 0.8333, 0.1667, 0.4097], ["Ga", 0.0, 0.5, 0.3689], ["Ga", 0.1667, 0.8333, 0.3689], ["Ga", 0.0, 0.0, 0.3689], ["Ga", 0.1667, 0.3333, 0.3689], ["Ga", 0.3333, 0.6667, 0.3689], ["Ga", 0.3333, 0.1667, 0.3689], ["Ga", 0.5, 0.5, 0.3689], ["Ga", 0.6667, 0.8333, 0.3689], ["Ga", 0.5, 0.0, 0.3689], ["Ga", 0.6667, 0.3333, 0.3689], ["Ga", 0.8333, 0.6667, 0.3689], ["Ga", 0.8333, 0.1667, 0.3689], ["N", 0.1667, 0.6667, 0.3555], ["N", 0.3333, 1.0, 0.3555], ["N", 0.1667, 0.1667, 0.3555], ["N", 0.3333, 0.5, 0.3555], ["N", 0.5, 0.8333, 0.3555], ["N", 0.5, 0.3333, 0.3555], ["N", 0.6667, 0.6667, 0.3555], ["N", 0.8333, 1.0, 0.3555], ["N", 0.6667, 0.1667, 0.3555], ["N", 0.8333, 0.5, 0.3555], ["N", 0.0, 0.8333, 0.3555], ["N", 1.0, 0.3333, 0.3555], ["H", 0.3333, 1.0, 0.3342], ["H", 0.1667, 0.1667, 0.3342], ["H", 0.3333, 0.5, 0.3342], ["H", 0.5, 0.8333, 0.3342], ["H", 0.6667, 0.6667, 0.3342], ["H", 0.6667, 0.1667, 0.3342], ["H", 0.8333, 0.5, 0.3342], ["H", 0.0, 0.8333, 0.3342], ["H", 1.0, 0.3333, 0.3342], ["Ga", 0.9955, 0.4979, 0.0009], ["Ga", 0.1651, 0.8315, 0.9977], ["Ga", 0.9973, 0.9978, 0.0002], ["Ga", 0.1663, 0.3321, 0.0001], ["Ga", 0.3318, 0.6624, 0.0006], ["Ga", 0.3292, 0.1675, 0.9991], ["Ga", 0.5032, 0.4988, 1.0], ["Ga", 0.6633, 0.832, 0.0015], ["Ga", 0.4977, 0.9976, 0.0015], ["Ga", 0.663, 0.3289, 0.0002], ["Ga", 0.8319, 0.666, 0.9996], ["Ga", 0.8324, 0.1663, 0.0019], ["N", 0.1643, 0.6642, 0.0128], ["N", 0.3292, 0.9986, 0.0127], ["N", 0.1624, 0.164, 0.0135], ["N", 0.3356, 0.4985, 0.0134], ["N", 0.4966, 0.8302, 0.0143], ["N", 0.4992, 0.3315, 0.0138], ["N", 0.6667, 0.6671, 0.0134], ["N", 0.8307, 0.9977, 0.0141], ["N", 0.6648, 0.1645, 0.0142], ["N", 0.8294, 0.498, 0.0131], ["N", 0.9992, 0.8311, 0.013], ["N", 0.0, 0.3345, 0.014], ["Ga", 0.1666, 0.667, 0.0538], ["Ga", 0.332, 0.9998, 0.0536], ["Ga", 0.1664, 0.1662, 0.054], ["Ga", 0.3339, 0.4998, 0.054], ["Ga", 0.4996, 0.8329, 0.0546], ["Ga", 0.4998, 0.3329, 0.0541], ["Ga", 0.6668, 0.6665, 0.0542], ["Ga", 0.8335, 0.9996, 0.0545], ["Ga", 0.6664, 0.1666, 0.0546], ["Ga", 0.8327, 0.4997, 0.0541], ["Ga", 0.0004, 0.8331, 0.0537], ["Ga", 0.0007, 0.3338, 0.0544], ["N", 0.0, 0.5, 0.0676], ["N", 0.1667, 0.8333, 0.0676], ["N", 0.0, 0.0, 0.0676], ["N", 0.1667, 0.3333, 0.0676], ["N", 0.3333, 0.6667, 0.0676], ["N", 0.3333, 0.1667, 0.0676], ["N", 0.5, 0.5, 0.0676], ["N", 0.6667, 0.8333, 0.0676], ["N", 0.5, 0.0, 0.0676], ["N", 0.6667, 0.3333, 0.0676], ["N", 0.8333, 0.6667, 0.0676], ["N", 0.8333, 0.1667, 0.0676], ["Ga", 0.0, 0.5, 0.1084], ["Ga", 0.1667, 0.8333, 0.1084], ["Ga", 0.0, 0.0, 0.1084], ["Ga", 0.1667, 0.3333, 0.1084], ["Ga", 0.3333, 0.6667, 0.1084], ["Ga", 0.3333, 0.1667, 0.1084], ["Ga", 0.5, 0.5, 0.1084], ["Ga", 0.6667, 0.8333, 0.1084], ["Ga", 0.5, 0.0, 0.1084], ["Ga", 0.6667, 0.3333, 0.1084], ["Ga", 0.8333, 0.6667, 0.1084], ["Ga", 0.8333, 0.1667, 0.1084], ["N", 0.1667, 0.6667, 0.1218], ["N", 0.3333, 1.0, 0.1218], ["N", 0.1667, 0.1667, 0.1218], ["N", 0.3333, 0.5, 0.1218], ["N", 0.5, 0.8333, 0.1218], ["N", 0.5, 0.3333, 0.1218], ["N", 0.6667, 0.6667, 0.1218], ["N", 0.8333, 1.0, 0.1218], ["N", 0.6667, 0.1667, 0.1218], ["N", 0.8333, 0.5, 0.1218], ["N", 0.0, 0.8333, 0.1218], ["N", 1.0, 0.3333, 0.1218], ["Ga", 0.1667, 0.6667, 0.1627], ["Ga", 0.3333, 1.0, 0.1627], ["Ga", 0.1667, 0.1667, 0.1627], ["Ga", 0.3333, 0.5, 0.1627], ["Ga", 0.5, 0.8333, 0.1627], ["Ga", 0.5, 0.3333, 0.1627], ["Ga", 0.6667, 0.6667, 0.1627], ["Ga", 0.8333, 1.0, 0.1627], ["Ga", 0.6667, 0.1667, 0.1627], ["Ga", 0.8333, 0.5, 0.1627], ["Ga", 0.0, 0.8333, 0.1627], ["Ga", 1.0, 0.3333, 0.1627], ["N", 0.0, 0.5, 0.176], ["N", 0.1667, 0.8333, 0.176], ["N", 0.0, 0.0, 0.176], ["N", 0.1667, 0.3333, 0.176], ["N", 0.3333, 0.6667, 0.176], ["N", 0.3333, 0.1667, 0.176], ["N", 0.5, 0.5, 0.176], ["N", 0.6667, 0.8333, 0.176], ["N", 0.5, 0.0, 0.176], ["N", 0.6667, 0.3333, 0.176], ["N", 0.8333, 0.6667, 0.176], ["N", 0.8333, 0.1667, 0.176], ["Ga", 0.0, 0.5, 0.2169], ["Ga", 0.1667, 0.8333, 0.2169], ["Ga", 0.0, 0.0, 0.2169], ["Ga", 0.1667, 0.3333, 0.2169], ["Ga", 0.3333, 0.6667, 0.2169], ["Ga", 0.3333, 0.1667, 0.2169], ["Ga", 0.5, 0.5, 0.2169], ["Ga", 0.6667, 0.8333, 0.2169], ["Ga", 0.5, 0.0, 0.2169], ["Ga", 0.6667, 0.3333, 0.2169], ["Ga", 0.8333, 0.6667, 0.2169], ["Ga", 0.8333, 0.1667, 0.2169], ["N", 0.1667, 0.6667, 0.2302], ["N", 0.3333, 1.0, 0.2302], ["N", 0.1667, 0.1667, 0.2302], ["N", 0.3333, 0.5, 0.2302], ["N", 0.5, 0.8333, 0.2302], ["N", 0.5, 0.3333, 0.2302], ["N", 0.6667, 0.6667, 0.2302], ["N", 0.8333, 1.0, 0.2302], ["N", 0.6667, 0.1667, 0.2302], ["N", 0.8333, 0.5, 0.2302], ["N", 0.0, 0.8333, 0.2302], ["N", 1.0, 0.3333, 0.2302], ["H", 0.3333, 1.0, 0.2515], ["H", 0.1667, 0.1667, 0.2515], ["H", 0.3333, 0.5, 0.2515], ["H", 0.5, 0.8333, 0.2515], ["H", 0.6667, 0.6667, 0.2515], ["H", 0.6667, 0.1667, 0.2515], ["H", 0.8333, 0.5, 0.2515], ["H", 0.0, 0.8333, 0.2515], ["H", 1.0, 0.3333, 0.2515], ["O", 0.4794, 0.9485, 0.8463], ["Ga", 0.842, 0.6221, 0.7279], ["Mg", 0.5954, 0.2888, 0.8904], ["Mg", 0.8206, 0.9864, 0.6452], ["O", 0.9315, 0.7967, 0.9044], ["O", 0.4645, 0.8116, 0.7246], ["Mg", 0.3355, 0.3518, 0.9451], ["Ga", 0.5144, 0.4847, 0.6934], ["Ga", 0.4953, 0.1805, 0.7048], ["O", 0.9889, 0.2832, 0.7168], ["O", 0.8744, 0.4959, 0.7117], ["O", 0.3112, 0.4402, 0.7122], ["O", 0.3515, 0.3341, 0.6629], ["Mg", 0.0962, 0.7731, 0.7801], ["Ga", 0.8159, 0.4029, 0.9402], ["Mg", 0.9843, 0.6434, 0.8336], ["Ga", 0.4929, 0.8377, 0.645], ["O", 0.9666, 0.9737, 0.9619], ["O", 0.7968, 0.6513, 0.8517], ["Ga", 0.4907, 0.8378, 0.948], ["Mg", 0.4719, 0.1409, 0.9469], ["O", 0.5096, 0.4955, 0.6208], ["Ga", 0.8274, 0.4802, 0.6481], ["O", 0.9519, 0.0859, 0.7668], ["O", 0.328, 0.8878, 0.7786], ["O", 0.163, 0.5583, 0.9095], ["O", 0.1411, 0.8069, 0.9597], ["O", 0.3605, 0.4585, 0.9106], ["Ga", 0.1339, 0.9752, 0.713], ["Ga", 0.502, 0.5186, 0.884], ["O", 0.6518, 0.484, 0.6643], ["Mg", 0.2286, 0.5631, 0.7994], ["Mg", 0.6669, 0.1542, 0.6468], ["Ga", 0.8041, 0.8121, 0.7013], ["O", 0.7385, 0.8944, 0.8572], ["Mg", 0.7807, 0.8436, 0.8931], ["Ga", 0.5015, 0.3172, 0.6444], ["O", 0.3471, 0.6597, 0.6256], ["O", 0.0504, 0.3809, 0.8064], ["O", 0.0525, 0.1993, 0.6664], ["O", 0.9858, 0.4859, 0.9608], ["O", 0.7874, 0.1769, 0.8162], ["O", 0.9783, 0.0644, 0.8204], ["O", 0.741, 0.4762, 0.9143], ["Ga", 0.1745, 0.1511, 0.6494], ["O", 0.1357, 0.949, 0.7584], ["O", 0.3077, 0.2166, 0.7771], ["Ga", 0.6699, 0.5808, 0.9392], ["O", 0.9874, 0.4921, 0.6239], ["O", 0.6498, 0.8087, 0.6242], ["O", 0.8251, 0.8139, 0.6633], ["Mg", 0.5212, 0.6283, 0.7921], ["Mg", 0.8246, 0.1531, 0.8884], ["Ga", 0.655, 0.1433, 0.758], ["Ga", 0.6664, 0.6534, 0.6434], ["O", 0.5033, 0.6158, 0.6679], ["O", 0.9923, 0.2877, 0.8662], ["Mg", 0.6638, 0.4533, 0.8349], ["O", 0.6732, 0.1757, 0.8729], ["Mg", 0.454, 0.8147, 0.7666], ["Ga", 0.8767, 0.3627, 0.7958], ["O", 0.5467, 0.4017, 0.8679], ["Mg", 0.3222, 0.6082, 0.7281], ["O", 0.8152, 0.3076, 0.7606], ["Ga", 0.8031, 0.6551, 0.7933], ["O", 0.8333, 0.154, 0.6246], ["O", 0.6602, 0.3087, 0.9615], ["O", 0.1752, 0.3443, 0.9623], ["O", 0.3277, 0.1591, 0.6248], ["O", 0.3349, 0.823, 0.6656], ["O", 0.587, 0.4875, 0.797], ["Mg", 0.8263, 0.3051, 0.7097], ["O", 0.3399, 0.1893, 0.9615], ["Mg", 0.0143, 0.3276, 0.946], ["O", 0.9633, 0.8089, 0.7132], ["O", 0.7247, 0.7734, 0.7975], ["O", 0.4953, 0.989, 0.6234], ["O", 0.1258, 0.4878, 0.6732], ["Ga", 0.015, 0.4438, 0.886], ["O", 0.5106, 0.1802, 0.7637], ["O", 0.8329, 0.4871, 0.8123], ["O", 0.6448, 0.6546, 0.907], ["O", 0.5571, 0.2435, 0.8219], ["Ga", 0.0468, 0.5766, 0.6951], ["O", 0.66, 0.328, 0.6238], ["O", 0.4845, 0.3324, 0.7166], ["O", 0.8971, 0.644, 0.7634], ["Mg", 0.9932, 0.8302, 0.9432], ["O", 0.1397, 0.1426, 0.7196], ["Mg", 0.1612, 0.6543, 0.9453], ["O", 0.1859, 0.3619, 0.6236], ["Ga", 0.8261, 0.0033, 0.9493], ["O", 0.8302, 0.6582, 0.6244], ["Ga", 0.3568, 0.4925, 0.6411], ["Ga", 0.9751, 0.2235, 0.8298], ["Ga", 0.3472, 0.6175, 0.9015], ["Ga", 0.6223, 0.1311, 0.8361], ["Mg", 0.3401, 0.8358, 0.8176], ["Ga", 0.4907, 0.2924, 0.7909], ["Mg", 0.8589, 0.8522, 0.8337], ["O", 0.8101, 0.0093, 0.9124], ["Mg", 0.3294, 0.9867, 0.6463], ["Mg", 0.9903, 0.3273, 0.6443], ["O", 0.8276, 0.661, 0.9607], ["O", 0.1787, 0.6672, 0.7212], ["Mg", 0.545, 0.7988, 0.8462], ["O", 0.0099, 0.9956, 0.6262], ["O", 0.4476, 0.8126, 0.9103], ["O", 0.6559, 0.8485, 0.962], ["O", 0.9937, 0.6534, 0.665], ["Ga", 0.8519, 0.6279, 0.887], ["O", 0.4315, 0.6244, 0.8672], ["O", 0.4636, 0.1231, 0.9083], ["Mg", 0.4906, 0.9909, 0.8882], ["O", 0.6463, 0.97, 0.6662], ["Mg", 0.6297, 0.9575, 0.7068], ["O", 0.1521, 0.9832, 0.6706], ["O", 0.1512, 0.6808, 0.8119], ["O", 0.8225, 0.3253, 0.667], ["O", 0.9677, 0.5647, 0.8714], ["O", 0.1558, 0.829, 0.6246], ["O", 0.8537, 0.1686, 0.9639], ["Mg", 0.0927, 0.0649, 0.7859], ["Ga", 0.9631, 0.117, 0.7306], ["O", 0.8923, 0.3261, 0.9147], ["O", 0.5162, 0.4975, 0.9614], ["Mg", 0.1675, 0.6602, 0.6431], ["Mg", 0.3114, 0.2961, 0.7376], ["O", 0.3592, 0.5924, 0.767], ["O", 0.9768, 0.7953, 0.8105], ["O", 0.6353, 0.1404, 0.7175], ["O", 0.6834, 0.633, 0.7156], ["Mg", 0.3256, 0.8384, 0.7057], ["Ga", 0.3267, 0.033, 0.7604], ["Mg", 0.7925, 0.9891, 0.7907], ["O", 0.4376, 0.7289, 0.8113], ["Ga", 0.1409, 0.3422, 0.6929], ["O", 0.328, 0.0156, 0.7186], ["O", 0.8085, 0.9688, 0.7134], ["O", 0.6353, 0.9828, 0.771], ["Ga", 0.0018, 0.8231, 0.6473], ["O", 0.3361, 0.6801, 0.9619], ["O", 0.4939, 0.1634, 0.6667], ["O", 0.4961, 0.9923, 0.963]]}, "structure_after_r2scan": {"lattice_angstrom": [[9.567, 5.524, 0.0], [-9.567, 5.524, 0.0], [0.0, 0.0, 47.901]], "sites_fractional": [["Ga", 0.998, 0.4991, 0.5858], ["Ga", 0.1663, 0.835, 0.5854], ["Ga", 0.0024, 0.0019, 0.5862], ["Ga", 0.1709, 0.3376, 0.585], ["Ga", 0.3377, 0.6669, 0.5858], ["Ga", 0.3333, 0.1671, 0.5849], ["Ga", 0.5039, 0.5008, 0.5825], ["Ga", 0.6661, 0.8318, 0.5855], ["Ga", 0.5016, 0.0013, 0.585], ["Ga", 0.6679, 0.3341, 0.5853], ["Ga", 0.8354, 0.6676, 0.5849], ["Ga", 0.8347, 0.1667, 0.5867], ["N", 0.1692, 0.6672, 0.5733], ["N", 0.3338, 0.0006, 0.5721], ["N", 0.1673, 0.1684, 0.5723], ["N", 0.3369, 0.5028, 0.5714], ["N", 0.501, 0.8337, 0.5722], ["N", 0.5008, 0.3317, 0.5715], ["N", 0.6704, 0.6691, 0.5714], ["N", 0.8341, 0.9994, 0.5729], ["N", 0.6692, 0.1681, 0.5723], ["N", 0.8335, 0.5008, 0.5719], ["N", 0.0008, 0.8352, 0.5721], ["N", 0.0015, 0.3337, 0.5726], ["Ga", 0.1671, 0.6667, 0.532], ["Ga", 0.3334, 0.0, 0.5315], ["Ga", 0.1665, 0.1668, 0.5316], ["Ga", 0.3332, 0.5005, 0.531], ["Ga", 0.5001, 0.8333, 0.5315], ["Ga", 0.5002, 0.3325, 0.5311], ["Ga", 0.6679, 0.6678, 0.531], ["Ga", 0.8336, 0.0002, 0.532], ["Ga", 0.6674, 0.167, 0.5317], ["Ga", 0.8333, 0.5001, 0.5314], ["Ga", 0.0001, 0.8339, 0.5315], ["Ga", 0.9998, 0.3331, 0.5318], ["N", 0.0, 0.5, 0.5182], ["N", 0.1667, 0.8333, 0.5182], ["N", 0.0, 0.0, 0.5182], ["N", 0.1667, 0.3333, 0.5182], ["N", 0.3333, 0.6667, 0.5182], ["N", 0.3333, 0.1667, 0.5182], ["N", 0.5, 0.5, 0.5182], ["N", 0.6667, 0.8333, 0.5182], ["N", 0.5, 0.0, 0.5182], ["N", 0.6667, 0.3333, 0.5182], ["N", 0.8333, 0.6667, 0.5182], ["N", 0.8333, 0.1667, 0.5182], ["Ga", 0.0, 0.5, 0.4773], ["Ga", 0.1667, 0.8333, 0.4773], ["Ga", 0.0, 0.0, 0.4773], ["Ga", 0.1667, 0.3333, 0.4773], ["Ga", 0.3333, 0.6667, 0.4773], ["Ga", 0.3333, 0.1667, 0.4773], ["Ga", 0.5, 0.5, 0.4773], ["Ga", 0.6667, 0.8333, 0.4773], ["Ga", 0.5, 0.0, 0.4773], ["Ga", 0.6667, 0.3333, 0.4773], ["Ga", 0.8333, 0.6667, 0.4773], ["Ga", 0.8333, 0.1667, 0.4773], ["N", 0.1667, 0.6667, 0.4639], ["N", 0.3333, 1.0, 0.4639], ["N", 0.1667, 0.1667, 0.4639], ["N", 0.3333, 0.5, 0.4639], ["N", 0.5, 0.8333, 0.4639], ["N", 0.5, 0.3333, 0.4639], ["N", 0.6667, 0.6667, 0.4639], ["N", 0.8333, 1.0, 0.4639], ["N", 0.6667, 0.1667, 0.4639], ["N", 0.8333, 0.5, 0.4639], ["N", 0.0, 0.8333, 0.4639], ["N", 1.0, 0.3333, 0.4639], ["Ga", 0.1667, 0.6667, 0.4231], ["Ga", 0.3333, 1.0, 0.4231], ["Ga", 0.1667, 0.1667, 0.4231], ["Ga", 0.3333, 0.5, 0.4231], ["Ga", 0.5, 0.8333, 0.4231], ["Ga", 0.5, 0.3333, 0.4231], ["Ga", 0.6667, 0.6667, 0.4231], ["Ga", 0.8333, 1.0, 0.4231], ["Ga", 0.6667, 0.1667, 0.4231], ["Ga", 0.8333, 0.5, 0.4231], ["Ga", 0.0, 0.8333, 0.4231], ["Ga", 1.0, 0.3333, 0.4231], ["N", 0.0, 0.5, 0.4097], ["N", 0.1667, 0.8333, 0.4097], ["N", 0.0, 0.0, 0.4097], ["N", 0.1667, 0.3333, 0.4097], ["N", 0.3333, 0.6667, 0.4097], ["N", 0.3333, 0.1667, 0.4097], ["N", 0.5, 0.5, 0.4097], ["N", 0.6667, 0.8333, 0.4097], ["N", 0.5, 0.0, 0.4097], ["N", 0.6667, 0.3333, 0.4097], ["N", 0.8333, 0.6667, 0.4097], ["N", 0.8333, 0.1667, 0.4097], ["Ga", 0.0, 0.5, 0.3689], ["Ga", 0.1667, 0.8333, 0.3689], ["Ga", 0.0, 0.0, 0.3689], ["Ga", 0.1667, 0.3333, 0.3689], ["Ga", 0.3333, 0.6667, 0.3689], ["Ga", 0.3333, 0.1667, 0.3689], ["Ga", 0.5, 0.5, 0.3689], ["Ga", 0.6667, 0.8333, 0.3689], ["Ga", 0.5, 0.0, 0.3689], ["Ga", 0.6667, 0.3333, 0.3689], ["Ga", 0.8333, 0.6667, 0.3689], ["Ga", 0.8333, 0.1667, 0.3689], ["N", 0.1667, 0.6667, 0.3555], ["N", 0.3333, 1.0, 0.3555], ["N", 0.1667, 0.1667, 0.3555], ["N", 0.3333, 0.5, 0.3555], ["N", 0.5, 0.8333, 0.3555], ["N", 0.5, 0.3333, 0.3555], ["N", 0.6667, 0.6667, 0.3555], ["N", 0.8333, 1.0, 0.3555], ["N", 0.6667, 0.1667, 0.3555], ["N", 0.8333, 0.5, 0.3555], ["N", 0.0, 0.8333, 0.3555], ["N", 1.0, 0.3333, 0.3555], ["H", 0.3333, 1.0, 0.3342], ["H", 0.1667, 0.1667, 0.3342], ["H", 0.3333, 0.5, 0.3342], ["H", 0.5, 0.8333, 0.3342], ["H", 0.6667, 0.6667, 0.3342], ["H", 0.6667, 0.1667, 0.3342], ["H", 0.8333, 0.5, 0.3342], ["H", 0.0, 0.8333, 0.3342], ["H", 1.0, 0.3333, 0.3342], ["Ga", 0.9962, 0.4992, 0.001], ["Ga", 0.1656, 0.8328, 0.9979], ["Ga", 0.9976, 0.999, 0.0005], ["Ga", 0.166, 0.3332, 0.9999], ["Ga", 0.3324, 0.6639, 0.0004], ["Ga", 0.3295, 0.1693, 0.9991], ["Ga", 0.5031, 0.4995, 0.0002], ["Ga", 0.6634, 0.8332, 0.0015], ["Ga", 0.498, 0.999, 0.0015], ["Ga", 0.6637, 0.3304, 0.0005], ["Ga", 0.8326, 0.6677, 0.0], ["Ga", 0.8324, 0.1673, 0.0023], ["N", 0.1651, 0.6655, 0.0128], ["N", 0.3297, 0.0002, 0.0127], ["N", 0.1628, 0.1656, 0.0135], ["N", 0.3355, 0.4995, 0.0133], ["N", 0.4969, 0.8314, 0.0142], ["N", 0.4998, 0.3327, 0.0139], ["N", 0.6669, 0.6683, 0.0135], ["N", 0.8308, 0.9985, 0.0143], ["N", 0.6651, 0.1657, 0.0143], ["N", 0.8302, 0.4994, 0.0132], ["N", 0.0, 0.8326, 0.0132], ["N", 0.0004, 0.3357, 0.0141], ["Ga", 0.1666, 0.6671, 0.0538], ["Ga", 0.332, 0.0001, 0.0535], ["Ga", 0.1664, 0.1666, 0.054], ["Ga", 0.3338, 0.5, 0.0539], ["Ga", 0.4995, 0.8331, 0.0546], ["Ga", 0.4998, 0.333, 0.0542], ["Ga", 0.6667, 0.6667, 0.0542], ["Ga", 0.8334, 0.9997, 0.0546], ["Ga", 0.6663, 0.1667, 0.0546], ["Ga", 0.8327, 0.4999, 0.0541], ["Ga", 0.0005, 0.8333, 0.0538], ["Ga", 0.0008, 0.3341, 0.0544], ["N", 0.0, 0.5, 0.0676], ["N", 0.1667, 0.8333, 0.0676], ["N", 0.0, 0.0, 0.0676], ["N", 0.1667, 0.3333, 0.0676], ["N", 0.3333, 0.6667, 0.0676], ["N", 0.3333, 0.1667, 0.0676], ["N", 0.5, 0.5, 0.0676], ["N", 0.6667, 0.8333, 0.0676], ["N", 0.5, 0.0, 0.0676], ["N", 0.6667, 0.3333, 0.0676], ["N", 0.8333, 0.6667, 0.0676], ["N", 0.8333, 0.1667, 0.0676], ["Ga", 0.0, 0.5, 0.1084], ["Ga", 0.1667, 0.8333, 0.1084], ["Ga", 0.0, 0.0, 0.1084], ["Ga", 0.1667, 0.3333, 0.1084], ["Ga", 0.3333, 0.6667, 0.1084], ["Ga", 0.3333, 0.1667, 0.1084], ["Ga", 0.5, 0.5, 0.1084], ["Ga", 0.6667, 0.8333, 0.1084], ["Ga", 0.5, 0.0, 0.1084], ["Ga", 0.6667, 0.3333, 0.1084], ["Ga", 0.8333, 0.6667, 0.1084], ["Ga", 0.8333, 0.1667, 0.1084], ["N", 0.1667, 0.6667, 0.1218], ["N", 0.3333, 1.0, 0.1218], ["N", 0.1667, 0.1667, 0.1218], ["N", 0.3333, 0.5, 0.1218], ["N", 0.5, 0.8333, 0.1218], ["N", 0.5, 0.3333, 0.1218], ["N", 0.6667, 0.6667, 0.1218], ["N", 0.8333, 1.0, 0.1218], ["N", 0.6667, 0.1667, 0.1218], ["N", 0.8333, 0.5, 0.1218], ["N", 0.0, 0.8333, 0.1218], ["N", 1.0, 0.3333, 0.1218], ["Ga", 0.1667, 0.6667, 0.1627], ["Ga", 0.3333, 1.0, 0.1627], ["Ga", 0.1667, 0.1667, 0.1627], ["Ga", 0.3333, 0.5, 0.1627], ["Ga", 0.5, 0.8333, 0.1627], ["Ga", 0.5, 0.3333, 0.1627], ["Ga", 0.6667, 0.6667, 0.1627], ["Ga", 0.8333, 1.0, 0.1627], ["Ga", 0.6667, 0.1667, 0.1627], ["Ga", 0.8333, 0.5, 0.1627], ["Ga", 0.0, 0.8333, 0.1627], ["Ga", 1.0, 0.3333, 0.1627], ["N", 0.0, 0.5, 0.176], ["N", 0.1667, 0.8333, 0.176], ["N", 0.0, 0.0, 0.176], ["N", 0.1667, 0.3333, 0.176], ["N", 0.3333, 0.6667, 0.176], ["N", 0.3333, 0.1667, 0.176], ["N", 0.5, 0.5, 0.176], ["N", 0.6667, 0.8333, 0.176], ["N", 0.5, 0.0, 0.176], ["N", 0.6667, 0.3333, 0.176], ["N", 0.8333, 0.6667, 0.176], ["N", 0.8333, 0.1667, 0.176], ["Ga", 0.0, 0.5, 0.2169], ["Ga", 0.1667, 0.8333, 0.2169], ["Ga", 0.0, 0.0, 0.2169], ["Ga", 0.1667, 0.3333, 0.2169], ["Ga", 0.3333, 0.6667, 0.2169], ["Ga", 0.3333, 0.1667, 0.2169], ["Ga", 0.5, 0.5, 0.2169], ["Ga", 0.6667, 0.8333, 0.2169], ["Ga", 0.5, 0.0, 0.2169], ["Ga", 0.6667, 0.3333, 0.2169], ["Ga", 0.8333, 0.6667, 0.2169], ["Ga", 0.8333, 0.1667, 0.2169], ["N", 0.1667, 0.6667, 0.2302], ["N", 0.3333, 1.0, 0.2302], ["N", 0.1667, 0.1667, 0.2302], ["N", 0.3333, 0.5, 0.2302], ["N", 0.5, 0.8333, 0.2302], ["N", 0.5, 0.3333, 0.2302], ["N", 0.6667, 0.6667, 0.2302], ["N", 0.8333, 1.0, 0.2302], ["N", 0.6667, 0.1667, 0.2302], ["N", 0.8333, 0.5, 0.2302], ["N", 0.0, 0.8333, 0.2302], ["N", 1.0, 0.3333, 0.2302], ["H", 0.3333, 1.0, 0.2515], ["H", 0.1667, 0.1667, 0.2515], ["H", 0.3333, 0.5, 0.2515], ["H", 0.5, 0.8333, 0.2515], ["H", 0.6667, 0.6667, 0.2515], ["H", 0.6667, 0.1667, 0.2515], ["H", 0.8333, 0.5, 0.2515], ["H", 0.0, 0.8333, 0.2515], ["H", 1.0, 0.3333, 0.2515], ["O", 0.4843, 0.962, 0.8456], ["Ga", 0.8628, 0.6471, 0.7298], ["Mg", 0.6024, 0.2952, 0.8916], ["Mg", 0.8258, 0.9974, 0.6457], ["O", 0.9333, 0.8016, 0.9049], ["O", 0.4747, 0.8254, 0.7232], ["Mg", 0.3346, 0.3557, 0.9447], ["Ga", 0.5384, 0.5059, 0.6942], ["Ga", 0.4986, 0.1936, 0.7051], ["O", 0.9957, 0.2988, 0.717], ["O", 0.8853, 0.516, 0.7128], ["O", 0.3156, 0.4546, 0.7116], ["O", 0.3546, 0.342, 0.6623], ["Mg", 0.0951, 0.7966, 0.7854], ["Ga", 0.8167, 0.4068, 0.9407], ["Mg", 0.994, 0.6468, 0.8349], ["Ga", 0.4978, 0.8489, 0.6453], ["O", 0.9671, 0.976, 0.9623], ["O", 0.7708, 0.6619, 0.8555], ["Ga", 0.4913, 0.8419, 0.9478], ["Mg", 0.4732, 0.1451, 0.9471], ["O", 0.5163, 0.5051, 0.6209], ["Ga", 0.8315, 0.4887, 0.6491], ["O", 0.9665, 0.1145, 0.767], ["O", 0.3405, 0.8885, 0.7764], ["O", 0.1635, 0.5693, 0.9077], ["O", 0.1416, 0.8085, 0.9599], ["O", 0.3606, 0.4653, 0.9103], ["Ga", 0.1472, 0.0014, 0.7065], ["Ga", 0.5093, 0.5287, 0.8846], ["O", 0.66, 0.4948, 0.6643], ["Mg", 0.2366, 0.5803, 0.7984], ["Mg", 0.6699, 0.1644, 0.6476], ["Ga", 0.8197, 0.8303, 0.7016], ["O", 0.7499, 0.9292, 0.8592], ["Mg", 0.7819, 0.8465, 0.8936], ["Ga", 0.5051, 0.3261, 0.6444], ["O", 0.3496, 0.6616, 0.6258], ["O", 0.0527, 0.4009, 0.8057], ["O", 0.0546, 0.2085, 0.6669], ["O", 0.9876, 0.4885, 0.961], ["O", 0.789, 0.1963, 0.8157], ["O", 0.9831, 0.0852, 0.8204], ["O", 0.74, 0.4818, 0.9154], ["Ga", 0.1794, 0.1757, 0.646], ["O", 0.1579, 0.9854, 0.7711], ["O", 0.3206, 0.2827, 0.7792], ["Ga", 0.67, 0.5851, 0.9404], ["O", 0.9895, 0.4977, 0.624], ["O", 0.6542, 0.8183, 0.6245], ["O", 0.834, 0.8264, 0.6635], ["Mg", 0.5281, 0.6419, 0.7931], ["Mg", 0.8198, 0.1307, 0.883], ["Ga", 0.6517, 0.1585, 0.7591], ["Ga", 0.6737, 0.6658, 0.6434], ["O", 0.514, 0.6257, 0.6683], ["O", 0.9916, 0.2952, 0.8659], ["Mg", 0.6632, 0.4646, 0.8366], ["O", 0.678, 0.1841, 0.8727], ["Mg", 0.471, 0.8277, 0.7651], ["Ga", 0.8759, 0.3784, 0.7958], ["O", 0.5448, 0.4023, 0.8694], ["Mg", 0.3303, 0.6225, 0.7276], ["O", 0.81, 0.3263, 0.7603], ["Ga", 0.8036, 0.6668, 0.7963], ["O", 0.8355, 0.1632, 0.625], ["O", 0.661, 0.3121, 0.9618], ["O", 0.173, 0.3456, 0.9621], ["O", 0.3341, 0.1692, 0.6238], ["O", 0.3382, 0.8331, 0.6648], ["O", 0.6008, 0.5095, 0.7983], ["Mg", 0.8317, 0.3228, 0.7132], ["O", 0.3403, 0.1931, 0.9616], ["Mg", 0.0098, 0.325, 0.9458], ["O", 0.9829, 0.8353, 0.7144], ["O", 0.7317, 0.7949, 0.7987], ["O", 0.499, 0.9975, 0.6233], ["O", 0.1297, 0.4977, 0.6722], ["Ga", 0.0065, 0.4444, 0.8867], ["O", 0.5013, 0.19, 0.7643], ["O", 0.8344, 0.4997, 0.8139], ["O", 0.6442, 0.6631, 0.9091], ["O", 0.556, 0.2575, 0.8215], ["Ga", 0.0533, 0.588, 0.6947], ["O", 0.6638, 0.336, 0.6241], ["O", 0.4929, 0.349, 0.7165], ["O", 0.9063, 0.6719, 0.7657], ["Mg", 0.9953, 0.8345, 0.9434], ["O", 0.1521, 0.158, 0.7201], ["Mg", 0.1622, 0.6569, 0.9449], ["O", 0.1932, 0.355, 0.6235], ["Ga", 0.8267, 0.0055, 0.9496], ["O", 0.8354, 0.6718, 0.624], ["Ga", 0.3642, 0.5004, 0.6416], ["Ga", 0.977, 0.2432, 0.829], ["Ga", 0.3485, 0.6243, 0.9009], ["Ga", 0.6234, 0.1473, 0.8361], ["Mg", 0.3514, 0.8495, 0.8165], ["Ga", 0.4905, 0.3127, 0.7913], ["Mg", 0.864, 0.8742, 0.8349], ["O", 0.8181, 0.015, 0.9128], ["Mg", 0.3322, 0.9979, 0.6455], ["Mg", 0.9882, 0.3342, 0.6457], ["O", 0.829, 0.6655, 0.9613], ["O", 0.1876, 0.6798, 0.7199], ["Mg", 0.554, 0.8145, 0.8466], ["O", 0.0126, 0.0068, 0.6253], ["O", 0.4478, 0.82, 0.9101], ["O", 0.6556, 0.8514, 0.9621], ["O", 0.998, 0.664, 0.6646], ["Ga", 0.845, 0.6326, 0.8877], ["O", 0.4449, 0.6393, 0.8677], ["O", 0.4665, 0.129, 0.9086], ["Mg", 0.4906, 0.9979, 0.888], ["O", 0.6507, 0.9813, 0.6665], ["Mg", 0.6416, 0.9756, 0.7074], ["O", 0.1596, 0.9988, 0.6676], ["O", 0.1601, 0.6985, 0.8128], ["O", 0.8253, 0.3356, 0.6685], ["O", 0.9529, 0.5621, 0.8719], ["O", 0.1587, 0.8365, 0.624], ["O", 0.852, 0.1694, 0.9644], ["Mg", 0.1198, 0.1226, 0.7879], ["Ga", 0.9747, 0.1338, 0.7307], ["O", 0.8897, 0.3296, 0.9152], ["O", 0.5145, 0.4986, 0.9618], ["Mg", 0.171, 0.668, 0.643], ["Mg", 0.3228, 0.322, 0.7384], ["O", 0.3736, 0.6105, 0.7662], ["O", 0.9687, 0.7929, 0.8161], ["O", 0.6365, 0.1542, 0.7182], ["O", 0.7011, 0.6514, 0.7159], ["Mg", 0.334, 0.851, 0.705], ["Ga", 0.3285, 0.0292, 0.7601], ["Mg", 0.8046, 0.0048, 0.7895], ["O", 0.442, 0.7369, 0.8123], ["Ga", 0.1464, 0.3549, 0.6928], ["O", 0.3257, 0.0245, 0.7184], ["O", 0.8206, 0.9856, 0.7133], ["O", 0.6473, 0.0013, 0.7698], ["Ga", 0.0052, 0.8332, 0.6457], ["O", 0.337, 0.6837, 0.9617], ["O", 0.4959, 0.173, 0.6671], ["O", 0.4961, 0.9954, 0.9631]]}, "definitions": "The barrier for holes is the channel's valence edge less the insulator's, and that for electrons is the insulator's conduction edge less the channel's. By our own rule, the glass's valence edge passes over one filled level for every 20 anions, which in oxides usually puts it 0.2 to 0.7 eV under the highest, and with nitrogen can put it further. Its conduction edge passes over up to as many empty levels that are spread over fewer than ten atoms.", "notes_on_the_results": {"known_limit": "Against 12 measured cases on GaN and SiC, ten of this method's conduction edges were within about 0.8 eV, as often high as low. MgO's was about 3 eV too low, and that of an oxide of Al and Ti 1.5 eV too high. So a change in the barrier for electrons between insulators was no better than predicting none. "}, "run_times": ["r²SCAN and HSE06 on the channel's crystal (4 atoms): 11 s on 16 vCPUs (Intel Xeon).", "melt, quench and vibrations of the glass with PET-MAD, 6 runs (126 atoms): 2,463 to 2,593 s each on 4 vCPUs (AMD EPYC).", "r²SCAN relaxation of the glass in the DFT code, 6 runs (126 atoms): 100 to 519 s each on 16 vCPUs (AMD EPYC).", "levels of the glass in the DFT code, once with HSE06 and twice with dielectric-dependent PBE0, 6 runs (126 atoms): 366 to 614 s each on 16 vCPUs (AMD EPYC, Intel Xeon).", "melt and quench of the insulator on the channel with PET-MAD, 10 runs (312 atoms): 720 to 2,148 s each on 16 vCPUs (AMD EPYC, Intel Xeon).", "r²SCAN relaxation of the stack in the DFT code, 10 runs (402 atoms): 338 to 691 s each on 16 vCPUs (AMD EPYC, Intel Xeon)."]}